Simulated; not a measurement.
{"molecule": "WCl5(NCMe)", "what": "How (acetonitrile)pentachlorotungsten ionises, takes up an electron and breaks into ions, in the gas", "formula": "C2H3Cl5NW", "ligands": {"NCMe": "acetonitrile"}, "about": "Each species is calculated as one molecule in vacuum, in its lowest form found. Molecules are chosen to fill series, and some have never been made.", "series": ["The ions of MCl5(NCMe), in the gas", "The ions of WCl5L (L neutral), in the gas", "Ions by the loss of Cl from MCl5(NCMe), in the gas", "Ions by the loss of Cl from WCl5L (L neutral), in the gas", "Ions by the loss of NCMe from MCl5(NCMe), in the gas", "Ions by the loss of L from WCl5L (L neutral), in the gas"], "method": {"program": "PySCF 2.15.1, with density fitting. Our own code converges most of its orbitals, by direct minimisation, moves the atoms, and does some of its sums in a faster order.", "structures": "Relaxed in ωB97X-D3(BJ) and def2-TZVP (def2-SVP on C and H past 12 atoms), with core potentials beyond Kr, and with diffuse s and p functions for an anion. Differences of its forces gave the harmonic vibrations. Hirshfeld's charges and spins rest on spherical, spin-restricted Hartree–Fock atoms in their ground configurations, with fractional fillings.", "search": "A neutral's shapes, conformers and spins were searched with the learned potential OrbMol-v2, and then with DFT. Each ion was relaxed in its likely spins, first in def2-SVP, from the neutral's structure, from forms that the potential proposed and, with up to 8 atoms, from stretched and bent ones. It's the lowest form that any start reached, even if its bonds changed. Other isomers weren't searched for, and may lie lower. Anions were also given a start with an acetonitrile bound side-on. For WCl5(NCMe)⁻, a low form with other bonds that the search had passed over was then tried in ωB97M-V. DFT then also relaxed WCl5(NCMe)⁻ and WCl4(NCMe)⁻ from the potential's forms with an acetonitrile split into CH3 and CN on the metal. Whatever its spin, such a further form is given only if, with the shared terms, it's over 0.05 eV below the first in ωB97M-V, and below it in another functional too.", "energies": "Differences of single points on those structures, with all electrons and scalar relativity (X2C), in x2c-TZVPPall with diffuse s, p and d functions (on H, x2c-TZVPall with a diffuse s). Each electronic state is the lowest found in ωB97X-D3(BJ), and the other methods start from it. Open shells are unrestricted, and so is a singlet where that was found to lower it. The main method is ωB97M-V, whose VV10 term is added after convergence, and B2GP-PLYP is a double hybrid. Each species has the spin that is lowest in ωB97M-V, unless all three other functionals put another lower. PBE0, and r²SCAN more so, tend to spread a hole or an extra electron too widely, which makes such ions too stable. An anion counts only if it holds its electron, in ωB97M-V and at its own structure, since the energy of one that doesn't depends on the basis.", "shared_terms": "Every method's value includes the same spin–orbit shift, from two-component X2C with Boettger's screening, in a split-valence basis, with 30% exact and 70% non-collinear Slater exchange, whose spin part is scaled where a transition metal's spin would otherwise change. In tests that scaling itself lowered a state by up to 0.14 eV (2% of an ionisation energy), and which states had it isn't recorded. The shift can also miss much of a degenerate level's lowering, which matters most in small radicals of heavy metals. Adiabatic values and thresholds are for 0 K, with the same unscaled zero-point energies. Vertical ones have none. An affinity is positive where the anion lies below the neutral.", "neutrals_whose_search_was_refined_in_PBE0-D3(BJ)_in_dft": ["WCl5(NCMe)", "WCl5", "MeCN"]}, "checks_against_measurements": ["On 24 measured vertical ionisation energies of transition metals' compounds (d⁰ and d¹⁰ halides and oxides, metallocenes and two carbonyls), ωB97M-V is off by a mean of 0.22 eV (2.3%), which passes the limit of 5% that was set beforehand, as do its trends. It had no case like this one, so this counts as unchecked.", "On 23 measured adiabatic ionisation energies of transition metals' compounds (small oxides, carbonyls, Cp compounds and three monofluorides), ωB97M-V is off by a mean of 0.22 eV (2.9%), which passes the limit of 5% that was set beforehand, as do its trends. It had no case like this one, so this counts as unchecked.", "On 36 measured adiabatic electron affinities of transition metals' compounds (mostly oxides and carbonyls, with only two halides), ωB97M-V is off by a mean of 0.20 eV (9.8%), which passes the limit of 12% that was set beforehand, as do its trends. It had no case like this one, so this counts as unchecked.", "On 14 measured vertical detachment energies (two thirds of them of metal halides' closed-shell anions), ωB97M-V is off by a mean of 0.13 eV (2.7%), but that is too few to judge. It gave no value for 1 more. Its mean signed error is -2.0%, and its largest is 0.22 eV. Its differences between related molecules are 17% off, and 5 of the 5 that are clearly not zero have the right sign. The other methods' mean errors are PBE0-D3(BJ) 11.1% on 14, r²SCAN-D4 15.0% on 14, B2GP-PLYP-D3(BJ) 5.4% on 14, CCSD(T) 1.2% on 14.", "On 16 measured thresholds of dissociative ionisation (of halomethanes, three hydrides and three carbonyls), ωB97M-V is off by a mean of 0.25 eV (2.1%), which passes the limit of 3% that was set beforehand, as do its trends. It had no case like this one, so this counts as unchecked.", "Vertical affinities and the other thresholds have no check of their own."], "check_of_the_search": "120 of these molecules, of up to 25 atoms, were drawn at random and calculated again from other starts, with twice the search. Of 63 main-group ones, 59 kept their ionisation energies and adiabatic affinity within 0.05 eV (about 0.5% of an ionisation energy), and in 1 a value changed by over 0.2 eV or only one search found the ion. Of 57 with a transition metal, 54 kept their ionisation energies and adiabatic affinity within 0.05 eV (about 0.5% of an ionisation energy), and in none a value changed by over 0.2 eV or only one search found the ion.", "check_in_a_second_code": "Psi4 1.11 repeated ωB97M-V's single points for 56 small molecules drawn at random, from its own first guess and with no search for the electronic state. Of 99 adiabatic ionisation energies and affinities, 88 agree within 0.02 eV (about 0.2% of an ionisation energy, or 1% of an affinity), and 9 differ by over 0.1 eV. In 8 of those Psi4's total energies are the higher, as they would be if it stopped in a higher state. The median difference is 0.3 meV. ", "doubts": ["Some of these results are doubtful; see the notes after them."], "ionisation": {"vertical_ionisation_energy": {"eV": {"ωB97M-V": 8.23, "PBE0-D3(BJ)": 7.91, "r²SCAN-D4": 7.63, "B2GP-PLYP-D3(BJ)": 7.71}, "agreement": "They agree on its sign, and span 0.60 eV (7% of ωB97M-V's).", "of_which_eV": {"spin–orbit": 0.09}}, "adiabatic_ionisation_energy": {"eV": {"ωB97M-V": 8.03, "PBE0-D3(BJ)": 7.73, "r²SCAN-D4": 7.53, "B2GP-PLYP-D3(BJ)": 7.59}, "agreement": "They agree on its sign, and span 0.50 eV (6% of ωB97M-V's).", "of_which_eV": {"zero-point": 0.02, "spin–orbit": 0.09}}, "the_ion's_relaxation_from_the_neutral's_structure_in_ωB97M-V_eV": -0.21, "the_orbital_that_is_emptied_in_ωB97M-V": {"percent_on": {"W 5d": 61, "Cl 3p": 34}, "rms_radius_Å": 1.8, "without_that_electron_it_is_a": "singlet"}}, "attachment": {"vertical_electron_affinity": {"eV": {"ωB97M-V": 2.89, "PBE0-D3(BJ)": 2.67, "r²SCAN-D4": 2.5, "B2GP-PLYP-D3(BJ)": 2.6}, "agreement": "They agree on its sign, and span 0.39 eV (13% of ωB97M-V's).", "of_which_eV": {"spin–orbit": 0.08}}, "adiabatic_electron_affinity": {"eV": {"ωB97M-V": 3.21, "PBE0-D3(BJ)": 2.98, "r²SCAN-D4": 2.87, "B2GP-PLYP-D3(BJ)": 2.92}, "agreement": "They agree on its sign, and span 0.34 eV (11% of ωB97M-V's).", "of_which_eV": {"zero-point": 0.03, "spin–orbit": 0.01}}, "anion's_vertical_detachment_energy": {"eV": {"ωB97M-V": 3.45, "PBE0-D3(BJ)": 3.2, "r²SCAN-D4": 2.99, "B2GP-PLYP-D3(BJ)": 3.12}, "agreement": "They agree on its sign, and span 0.46 eV (13% of ωB97M-V's).", "of_which_eV": {"spin–orbit": -0.03}}, "the_ion's_relaxation_from_the_neutral's_structure_in_ωB97M-V_eV": -0.37, "the_extra_electron's_orbital_in_the_relaxed_anion_in_ωB97M-V": {"percent_on": {"W 5d": 65, "Cl 3p": 28}, "rms_radius_Å": 1.8, "without_that_electron_it_is_a": "doublet"}}, "breaking": {"a_threshold_is": "The least energy that an electron has to bring, for two parts at rest in their lowest forms. An ion can appear later than that, since no barrier or rate of breaking is calculated, and attachment happens only at the molecule's resonances, which aren't calculated either. A negative threshold means that the step gives out energy. To break a bond into neutrals or an ion pair, an electron usually has to excite the molecule first, which can take several eV more than the energy given. Only the breaks that are listed were calculated, and another, such as one within a ligand or the loss of H2 or HX, may need less.", "breaks": [{"parts": [{"species": "WCl4(NCMe)", "name": "(acetonitrile)tetrachlorotungsten", "spins": {"WCl4(NCMe)": "triplet", "WCl4(NCMe)⁺": "doublet", "WCl4(NCMe)⁻": "doublet"}, "in_ωB97M-V_eV": {"adiabatic ionisation energy": 7.49, "adiabatic electron affinity, to WCl4(NCMe)⁻ (rearranged)": 2.18}, "notes": ["WCl4(NCMe)⁻ has 1 new W–C contact at a bonding distance (2.07 Å).", "In the search's def2-SVP, the lowest form with the neutral's bonds is a quartet 0.3 eV higher, which may not be a minimum."]}, {"species": "Cl", "name": "chlorine atom", "spins": {"Cl": "doublet", "Cl⁺": "triplet", "Cl⁻": "singlet"}, "in_ωB97M-V_eV": {"adiabatic ionisation energy": 12.99, "adiabatic electron affinity": 3.59}}], "thresholds": [{"bond dissociation energy at 0 K": "WCl5(NCMe) → WCl4(NCMe) + Cl", "eV": {"ωB97M-V": 2.45, "PBE0-D3(BJ)": 2.59, "r²SCAN-D4": 2.77, "B2GP-PLYP-D3(BJ)": 2.71}, "agreement": "They agree on its sign, and span 0.32 eV (13% of ωB97M-V's).", "of_which_eV": {"zero-point": -0.05, "spin–orbit": 0.0}}, {"dissociative ionisation": "e⁻ + WCl5(NCMe) → WCl4(NCMe)⁺ + Cl + 2 e⁻", "eV": {"ωB97M-V": 9.94, "PBE0-D3(BJ)": 9.9, "r²SCAN-D4": 9.95, "B2GP-PLYP-D3(BJ)": 9.93}, "agreement": "They agree on its sign, and span 0.05 eV (1% of ωB97M-V's).", "of_which_eV": {"zero-point": -0.03, "spin–orbit": -0.05}, "dissociation_energy_of_WCl5(NCMe)⁺_into_these_in_ωB97M-V_eV": 1.91}, {"dissociative ionisation": "e⁻ + WCl5(NCMe) → WCl4(NCMe) + Cl⁺ + 2 e⁻", "eV": {"ωB97M-V": 15.44, "PBE0-D3(BJ)": 15.57, "r²SCAN-D4": 15.8, "B2GP-PLYP-D3(BJ)": 15.59}, "agreement": "They agree on its sign, and span 0.36 eV (2% of ωB97M-V's).", "of_which_eV": {"zero-point": -0.05, "spin–orbit": 0.02}, "dissociation_energy_of_WCl5(NCMe)⁺_into_these_in_ωB97M-V_eV": 7.41}, {"dissociative attachment": "e⁻ + WCl5(NCMe) → WCl4(NCMe)⁻ (rearranged) + Cl", "eV": {"ωB97M-V": 0.27, "PBE0-D3(BJ)": 0.37, "r²SCAN-D4": 0.55, "B2GP-PLYP-D3(BJ)": 0.43}, "agreement": "They agree on its sign, and span 0.28 eV (104% of ωB97M-V's).", "of_which_eV": {"zero-point": -0.06, "spin–orbit": -0.05}, "dissociation_energy_of_WCl5(NCMe)⁻_into_these_in_ωB97M-V_eV": 3.48}, {"dissociative attachment": "e⁻ + WCl5(NCMe) → WCl4(NCMe) + Cl⁻", "eV": {"ωB97M-V": -1.14, "PBE0-D3(BJ)": -0.93, "r²SCAN-D4": -0.8, "B2GP-PLYP-D3(BJ)": -0.8}, "agreement": "They agree on its sign, and span 0.34 eV (30% of ωB97M-V's).", "of_which_eV": {"zero-point": -0.05, "spin–orbit": 0.04}, "dissociation_energy_of_WCl5(NCMe)⁻_into_these_in_ωB97M-V_eV": 2.08}, {"ion pair": "e⁻ + WCl5(NCMe) → WCl4(NCMe)⁺ + Cl⁻ + e⁻", "eV": {"ωB97M-V": 6.35, "PBE0-D3(BJ)": 6.38, "r²SCAN-D4": 6.38, "B2GP-PLYP-D3(BJ)": 6.42}, "agreement": "They agree on its sign, and span 0.07 eV (1% of ωB97M-V's).", "of_which_eV": {"zero-point": -0.03, "spin–orbit": -0.01}}]}, {"parts": [{"species": "WCl5", "name": "tungsten pentachloride", "spins": {"WCl5": "doublet", "WCl5⁺": "singlet", "WCl5⁻": "triplet"}, "in_ωB97M-V_eV": {"adiabatic ionisation energy": 8.82, "adiabatic electron affinity": 3.58}}, {"species": "MeCN", "name": "acetonitrile", "spins": {"MeCN": "singlet", "MeCN⁺": "doublet"}, "in_ωB97M-V_eV": {"adiabatic ionisation energy": 11.86}, "notes": ["No form of MeCN⁻ was found that holds its electron and lies less than 1 eV above MeCN, in ωB97X-D3(BJ) and without zero-point energy."]}], "thresholds": [{"bond dissociation energy at 0 K": "WCl5(NCMe) → WCl5 + MeCN", "eV": {"ωB97M-V": 0.81, "PBE0-D3(BJ)": 0.85, "r²SCAN-D4": 0.86, "B2GP-PLYP-D3(BJ)": 0.91}, "agreement": "They agree on its sign, and span 0.10 eV (12% of ωB97M-V's).", "of_which_eV": {"zero-point": -0.06, "spin–orbit": -0.03}}, {"dissociative ionisation": "e⁻ + WCl5(NCMe) → WCl5⁺ + MeCN + 2 e⁻", "eV": {"ωB97M-V": 9.63, "PBE0-D3(BJ)": 9.4, "r²SCAN-D4": 9.19, "B2GP-PLYP-D3(BJ)": 9.32}, "agreement": "They agree on its sign, and span 0.44 eV (5% of ωB97M-V's).", "of_which_eV": {"zero-point": -0.04, "spin–orbit": 0.08}, "dissociation_energy_of_WCl5(NCMe)⁺_into_these_in_ωB97M-V_eV": 1.61}, {"dissociative ionisation": "e⁻ + WCl5(NCMe) → WCl5 + MeCN⁺ + 2 e⁻", "eV": {"ωB97M-V": 12.68, "PBE0-D3(BJ)": 12.63, "r²SCAN-D4": 12.53, "B2GP-PLYP-D3(BJ)": 12.97}, "agreement": "They agree on its sign, and span 0.44 eV (3% of ωB97M-V's).", "of_which_eV": {"zero-point": -0.2, "spin–orbit": -0.03}, "dissociation_energy_of_WCl5(NCMe)⁺_into_these_in_ωB97M-V_eV": 4.65}, {"dissociative attachment": "e⁻ + WCl5(NCMe) → WCl5⁻ + MeCN", "eV": {"ωB97M-V": -2.76, "PBE0-D3(BJ)": -2.45, "r²SCAN-D4": -2.27, "B2GP-PLYP-D3(BJ)": -2.36}, "agreement": "They agree on its sign, and span 0.49 eV (18% of ωB97M-V's).", "of_which_eV": {"zero-point": -0.07, "spin–orbit": 0.03}, "dissociation_energy_of_WCl5(NCMe)⁻_into_these_in_ωB97M-V_eV": 0.45}, {"ion pair": "e⁻ + WCl5(NCMe) → WCl5⁻ + MeCN⁺ + e⁻", "eV": {"ωB97M-V": 9.1, "PBE0-D3(BJ)": 9.34, "r²SCAN-D4": 9.41, "B2GP-PLYP-D3(BJ)": 9.7}, "agreement": "They agree on its sign, and span 0.60 eV (7% of ωB97M-V's).", "of_which_eV": {"zero-point": -0.21, "spin–orbit": 0.03}}]}], "notes": ["In ωB97M-V the lowest dissociative ionisation here is e⁻ + WCl5(NCMe) → WCl5⁺ + MeCN + 2 e⁻, at 9.63 eV. It's the lowest in the other methods too.", "In ωB97M-V the lowest dissociative attachment here is e⁻ + WCl5(NCMe) → WCl5⁻ + MeCN, at -2.76 eV. It's the lowest in the other methods too."]}, "structures": [{"species": "WCl5(NCMe)", "spin": "doublet", "⟨S²⟩_in_ωB97M-V": 0.75, "in_ωB97X-D3(BJ)": {"parts": [{"part": "W", "count": 1, "Hirshfeld_charge_e": 0.49, "Hirshfeld_spin": 0.74}, {"part": "Cl", "count": 2, "distances_Å": {"W–Cl": 2.278}, "Hirshfeld_charge_e": -0.12, "Hirshfeld_spin": -0.01}, {"part": "Cl", "count": 2, "distances_Å": {"W–Cl": 2.318}, "Hirshfeld_charge_e": -0.2, "Hirshfeld_spin": 0.08}, {"part": "Cl", "count": 1, "distances_Å": {"W–Cl": 2.249}, "Hirshfeld_charge_e": -0.12, "Hirshfeld_spin": 0.08}, {"part": "NCMe", "count": 1, "distances_Å": {"W–N": 2.214}, "Hirshfeld_charge_e": 0.27, "Hirshfeld_spin": 0.03}], "angles_degrees": {"Cl–W–Cl": [90, 92, 99, 161, 176], "Cl–W–N": [81, 88, 180]}, "zero_point_energy_eV": 1.484, "atoms_Å": "W 0.000 0.000 0.000; Cl 1.793 -1.360 0.355; Cl -2.127 0.703 -0.413; Cl 0.396 -0.096 -2.282; Cl 1.018 1.998 0.168; Cl -0.466 -0.040 2.270; C -2.175 -4.272 -0.369; C -1.518 -2.980 -0.254; N -1.002 -1.968 -0.165; H -2.911 -4.231 -1.173; H -2.673 -4.508 0.573; H -1.430 -5.037 -0.591"}}, {"species": "WCl5(NCMe)⁺", "spin": "singlet", "spins_relaxed": ["singlet", "triplet"], "starts_relaxed": {"by the learned potential": 28, "by DFT": 3}, "in_ωB97X-D3(BJ)": {"parts": [{"part": "W", "count": 1, "Hirshfeld_charge_e": 0.63}, {"part": "Cl", "count": 4, "distances_Å": {"W–Cl": 2.247}, "Hirshfeld_charge_e": -0.01}, {"part": "Cl", "count": 1, "distances_Å": {"W–Cl": 2.185}, "Hirshfeld_charge_e": 0.08}, {"part": "NCMe", "count": 1, "distances_Å": {"W–N": 2.224}, "Hirshfeld_charge_e": 0.33}], "angles_degrees": {"Cl–W–Cl": [89, 98, 165], "Cl–W–N": [82, 180]}, "zero_point_energy_eV": 1.502, "atoms_Å": "W 0.000 0.000 0.000; Cl 1.804 -1.290 0.365; Cl -2.073 0.762 -0.417; Cl 0.291 -0.293 -2.209; Cl 0.989 1.941 0.168; Cl -0.561 -0.236 2.163; C -2.182 -4.278 -0.381; C -1.525 -2.989 -0.263; N -1.008 -1.975 -0.171; H -2.924 -4.229 -1.180; H -2.672 -4.517 0.564; H -1.436 -5.040 -0.614"}}, {"species": "WCl5(NCMe)⁻", "spin": "triplet", "⟨S²⟩_in_ωB97M-V": 2.01, "spins_relaxed": ["singlet", "triplet"], "electronic_energies_of_other_low_spins_over_this_one_eV": {"singlet": {"ωB97M-V": 0.31, "PBE0-D3(BJ)": 0.29, "r²SCAN-D4": 0.27, "B2GP-PLYP-D3(BJ)": 0.29, "note": "This is a mixture of spins (⟨S²⟩ is 1.00 in ωB97M-V), so the pure singlet's gap may differ much. It's probably about twice as large."}}, "starts_relaxed": {"by the learned potential": 48, "by DFT": 10}, "in_ωB97X-D3(BJ)": {"parts": [{"part": "W", "count": 1, "Hirshfeld_charge_e": 0.34, "Hirshfeld_spin": 1.49}, {"part": "Cl", "count": 4, "distances_Å": {"W–Cl": 2.365}, "Hirshfeld_charge_e": -0.3, "Hirshfeld_spin": 0.07}, {"part": "Cl", "count": 1, "distances_Å": {"W–Cl": 2.355}, "Hirshfeld_charge_e": -0.33, "Hirshfeld_spin": 0.14}, {"part": "NCMe", "count": 1, "distances_Å": {"W–N": 2.145}, "Hirshfeld_charge_e": 0.17, "Hirshfeld_spin": 0.11}], "angles_degrees": {"Cl–W–Cl": [90, 93, 173], "Cl–W–N": [86, 87, 180]}, "zero_point_energy_eV": 1.457, "atoms_Å": "W 0.000 0.000 0.000; Cl 1.994 -1.217 0.370; Cl -2.121 0.969 -0.389; Cl 0.355 -0.143 -2.334; Cl 1.075 2.088 0.168; Cl -0.477 -0.101 2.314; C -2.137 -4.214 -0.383; C -1.486 -2.919 -0.258; N -0.975 -1.904 -0.161; H -2.790 -4.210 -1.257; H -2.728 -4.414 0.511; H -1.380 -4.991 -0.500"}}], "notes_on_the_results": {"doubts": ["ωB97M-V lies 0.33 eV outside the other functionals' range for the vertical ionisation energy (and over 0.3 eV for the adiabatic ionisation energy and 1 threshold), so the main value is unsure. In smaller compounds of transition metals where it did so, CCSD(T) usually lay towards the others."]}, "run_times": ["ωB97X-D3(BJ) relaxations of a neutral species, with its vibrations, and its single points in four functionals and with spin–orbit coupling, and its ions at that structure, its Hartree–Fock orbitals and its dipole in small fields, in PySCF (12 atoms): 2,133 s on 16 vCPUs (AMD EPYC).", "search over the ions' shapes, conformers and spins, with the learned potential OrbMol-v2, 4 runs (6 to 12 atoms): 21 to 96 s each on 4 vCPUs (AMD EPYC, Intel Xeon).", "ωB97X-D3(BJ) relaxations of a cation, with its vibrations, and its single points in four functionals and with spin–orbit coupling, in PySCF (12 atoms): 1,614 s on 16 vCPUs (AMD EPYC).", "ωB97X-D3(BJ) relaxations of an anion, with its vibrations, and its single points in four functionals and with spin–orbit coupling, in PySCF (12 atoms): 4,201 s on 16 vCPUs (AMD EPYC).", "ωB97X-D3(BJ) relaxations of an anion, with its vibrations, and its single points in four functionals and with spin–orbit coupling, in PySCF, 4 runs (6 to 12 atoms): 1,644 to 4,317 s each on 8 vCPUs (AMD EPYC).", "ωB97X-D3(BJ) relaxations of an anion, with a single point in ωB97M-V, in PySCF (12 atoms): 1,301 s on 8 vCPUs (Intel Xeon).", "search over shapes, conformers and spins, with the learned potential OrbMol-v2 (11 atoms): 57 s on 4 vCPUs (AMD EPYC).", "ωB97X-D3(BJ) relaxations of a neutral species, with its vibrations, and its single points in four functionals and with spin–orbit coupling, and its ions at that structure, its Hartree–Fock orbitals and its dipole in small fields, in PySCF, 2 runs (6 to 11 atoms): 1,777 to 4,167 s each on 8 vCPUs (AMD EPYC).", "ωB97X-D3(BJ) relaxations of a cation, with its vibrations, and its single points in four functionals and with spin–orbit coupling, in PySCF, 2 runs (6 to 11 atoms): 1,019 to 2,540 s each on 8 vCPUs (AMD EPYC).", "ωB97X-D3(BJ) relaxations of a neutral species, with its vibrations, and its single points in four functionals and with spin–orbit coupling, and its ions at that structure, its Hartree–Fock orbitals and its dipole in small fields, in PySCF, 2 runs (1 to 6 atoms): 20 to 127 s each on 4 vCPUs (AMD EPYC).", "ωB97X-D3(BJ) relaxations of a cation, with its vibrations, and its single points in four functionals and with spin–orbit coupling, in PySCF, 2 runs (1 to 6 atoms): 14 to 126 s each on 4 vCPUs (AMD EPYC).", "ωB97X-D3(BJ) relaxations of an anion, with its vibrations, and its single points in four functionals and with spin–orbit coupling, in PySCF (1 atoms): 13 s on 4 vCPUs (AMD EPYC).", "ωB97X-D3(BJ) relaxations of an anion, in PySCF (6 atoms): 135 s on 4 vCPUs (AMD EPYC)."]}